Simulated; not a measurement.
{"formula": "Sr2Ga", "space_group": "C2/m", "property": "one free layer's structure and bands, and the energy to peel it off the crystal", "method": {"name": "r²SCAN+rVV10", "program": "dft", "known_error": "In our tests its exfoliation energies lay within the wide scatter of measurements for three crystals and 35% under the one measurement for a fourth, and of gapless layers only graphene has been compared, whose work function it put 0.3 eV too low."}, "notes": ["Those differ slightly, which adds to the error of any difference between the runs, and can by itself fail a check.", "The layer's values leave out spin–orbit coupling.", "The layer was relaxed with about 14 Å of vacuum between its images, keeping its symmetry, and wasn't tested for distortions or unstable vibrations. Its cell is converged to about 0.3% by its stress, with any steps made between relaxations in fixed cells.", "The space group and the ground state are the bulk crystal's, as are the sizes of the errors in the later notes, though their warnings about the method hold for the layer too."], "caution": "Some of these results are doubtful; see the notes after them.", "values": {"exfoliation_energy_meV_per_Å2": 52.5, "exfoliation_energy_meV_per_atom": 256, "layer_band_gap_eV": 0.0, "layer_states_at_fermi_level_per_eV_per_atom": 0.72, "layer_work_function_eV": 2.84, "layer_magnetic_order": null, "layer_thickness_between_outermost_nuclei_Å": 5.14, "layer_strain_when_freed_percent": {"least": -2.5, "greatest": 3.6}, "layer_spacing_in_the_crystal_Å": 8.06, "shortest_contact_between_layers_Å": 4.29}, "structure": {"free_layer": {"layer_group_in_its_standard_setting": "p2_1/m11", "cell": {"a": 4.586, "b": 6.452, "gamma": 90.0}, "columns": ["element", "x", "y", "height_Å"], "atoms": [["Sr", 0.25, 0.8833, -2.568], ["Sr", 0.75, 0.3691, -1.362], ["Sr", 0.25, 0.6309, 1.362], ["Sr", 0.75, 0.1167, 2.568], ["Ga", 0.75, 0.8737, -0.307], ["Ga", 0.25, 0.1263, 0.307]], "relaxed_in": "r²SCAN+rVV10"}, "bulk_crystal": {"cell": {"a": 16.431, "b": 4.426, "c": 6.62, "beta": 101.14}, "sites": [["Sr", "4i", 0.0852, 0, 0.2895], ["Sr", "4i", 0.3408, 0, 0.1774], ["Ga", "4i", 0.2659, 0, 0.6181]], "relaxed_in": "r²SCAN+rVV10", "starting_structure": "a calculated one from the Alexandria database"}}, "ground_state": {"method": "r²SCAN+rVV10", "program": "dft", "energy_above_hull_meV_per_atom": 8, "magnetic_order": "antiferromagnetic"}, "notes_on_the_results": {"notes": ["The crystal's moments died in the free layer, and its values are without them. But its runs passed through a lower state on the way, so it may well be magnetic, and no order is given.", "The shortest contact between the crystal's layers is Sr–Sr, which may be partly a chemical bond, unlike those in the van der Waals crystals of our tests.", "The remaining notes are on the crystal's structure and ground state.", "Only some starts reach its moments, and DFT often gives such a metal moments that the real one lacks, so this one's may not be real."]}, "run_times": {"this_property": ["r²SCAN+rVV10 single point, 6 runs (12 atoms, 585 k-points, spin-polarised): 61 s to 5.2 min each on 16 vCPUs (AMD EPYC), summing to 17 min.", "r²SCAN+rVV10 single point, 2 runs (6 atoms, 117 k-points, spin-polarised, cell with vacuum): 4.0 to 4.8 min each on 16 vCPUs (AMD EPYC).", "r²SCAN+rVV10 single point (6 atoms, 108 k-points, cell with vacuum): 32 s on 4 vCPUs (AMD EPYC).", "r²SCAN+rVV10 relaxation in a fixed cell, 5 runs (6 atoms, 117 k-points, cell with vacuum): from 35 s (3 steps) to 87 s (5 steps) on 16 vCPUs (AMD EPYC), summing to 4.5 min.", "r²SCAN+rVV10 single point with band energies (6 atoms, 108 k-points, bands at 128 k-points, cell with vacuum): 28 s on 16 vCPUs (AMD EPYC).", "Together these used 8.3 vCPU-hours."]}}